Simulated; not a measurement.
{"formula": "MgGa2SiN4", "space_group": "I-42m", "property": "band gap's change with temperature", "method": {"name": "the non-adiabatic theory of Allen, Heine and Cardona, with r²SCAN's electrons and harmonic phonons from displaced atoms in a supercell, and a learned potential's thermal expansion", "program": "VASP 6.6.1, with our DFT code for the Born charges, the electronic permittivity and the expansion's effect on the gap; UPET 0.3.1 for the learned potentials; phonopy 4.13.0 to test the phonons; and our own scripts for the force constants, the longest polar waves, Fröhlich's estimate and the expansion", "known_error": "In our tests on tetrahedral group IV, III–V and II–VI semiconductors, 12 slopes near 300 K were typically 12% off measurement, mostly too gentle, and 15 zero-point shifts 40% off (most against the values in Miglio et al., arXiv:2011.12765), mostly too large in size, but other crystals may err far more: in LiH the method missed nearly all of the gap's measured fall from 0 to 300 K."}, "notes": ["Each shift, and each change of the cell, is from the static crystal, whose atoms are at rest. A band edge's shift is positive upward in energy. The edges' wave vectors are the ground state's, and a real or warm crystal may order its valleys otherwise. Excitons, spin–orbit coupling and the phonons' anharmonicity are left out.", "The thermal expansion is by the quasi-harmonic approximation to first order, in the learned potential PET-OMAD, on a structure that the potential relaxed and DFT didn't. Its strains are put on the cell that is given, and DFT gives their effect on the gap.", "Such potentials' expansions are typically 10 to 20% off measurement, and sometimes far more, and they often err on which axis expands more.", "The phonons were calculated in one supercell, of 64 atoms and with one wave vector for its electrons, and interpolated to a mesh of 16×16×16, with a correction for longer polar waves.", "A broadening of the levels by 20 meV leaves the polar phonons' part of the slope unsure by about 20%, and usually too steep.", "The interpolation has the atoms' dipoles but not their quadrupoles, which overstates the piezoelectric coupling to sound, and can steepen the gap's fall by a few hundredths of a meV/K.", "Fröhlich's binding, αħω, is what the field of the polar phonons alone would give a carrier at its band edge, and is only for comparison. Its mass is the square of the mean of √m over directions and over the edge's bands, a polar phonon's energy from the edge.", "A band edge's k is in the reciprocal vectors of the cell that is given.", "The gap at 300 K is the ground state's gap plus the shift, so it has that gap's error.", "The remaining notes are on the crystal's structure and ground state.", "The gap in r²SCAN is typically 20 to 30% too narrow, by our tests."], "structure": {"cell": {"a": 4.538, "c": 8.505}, "sites": [["Mg", "2a", 0, 0, 0], ["Ga", "4d", 0, 0.5, 0.25], ["Si", "2b", 0, 0, 0.5], ["N", "8i", 0.2211, 0.2211, 0.3793]], "relaxed_in": "r²SCAN", "starting_structure": "a calculated one from the Alexandria database"}, "values": {"slope_at_300_K_meV_per_K": -0.5, "zero_point_shift_meV": -354, "shift_at_300_K_meV": -428, "change_from_0_to_300_K_meV": -74, "band_gap_at_300_K_in_r²SCAN_eV": 2.9, "by_vibrations_at_a_fixed_lattice": {"slope_at_300_K_meV_per_K": -0.41, "zero_point_shift_meV": -289, "shift_at_300_K_meV": -350}, "by_thermal_expansion": {"slope_at_300_K_meV_per_K": -0.1, "zero_point_shift_meV": -65, "shift_at_300_K_meV": -77}, "valence_edge_at_a_fixed_lattice": {"at": "the zone-boundary point k = (0.5, 0.5, 0)", "slope_at_300_K_meV_per_K": 0.21, "zero_point_shift_meV": 167, "shift_at_300_K_meV": 199}, "conduction_edge_at_a_fixed_lattice": {"at": "Γ", "slope_at_300_K_meV_per_K": -0.19, "zero_point_shift_meV": -122, "shift_at_300_K_meV": -151}, "frohlich_coupling": {"hole": 1.3, "electron": 0.62}, "frohlich_binding_meV": {"hole": 123, "electron": 60}, "frohlich_mass_m_e": {"hole": 1.2, "electron": 0.28}, "mean_electronic_permittivity": 4.8, "mean_static_permittivity": 9.0, "mean_polar_phonon_meV": 97, "mean_phonon_meV": 59, "rms_displacement_along_one_axis_pm": {"N": {"0 K": 4.8, "300 K": 6.1}, "Mg": {"0 K": 4.8, "300 K": 6.7}, "Si": {"0 K": 3.8, "300 K": 5.2}, "Ga": {"0 K": 3.5, "300 K": 5.7}}, "volume_change_in_a_learned_potential_percent": {"0 K": 0.8, "300 K": 0.94}, "axes_change_at_300_K_in_a_learned_potential_percent": {"a": 0.32, "c": 0.3}}, "ground_state": {"method": "r²SCAN", "program": "our DFT code", "energy_above_hull_meV_per_atom": 29, "band_gap_eV": 3.32, "magnetic_order": "none"}, "notes_on_the_results": {"notes": ["A second learned potential, PET-MAD, gives its own expansion, likewise of a structure that it relaxed, which moves the gap by −63 meV at 0 K and −74 meV at 300 K, with a slope of −0.093 meV/K.", "Halving that mesh moves the shifts at 0 and 300 K by 14 and 9 meV, and the slope by 0.02 meV/K.", "In VASP's runs for the vibrations, the gap between the wave vectors of the ground state's edges is 3.32 eV before any shift."]}, "run_times": {"this_property": ["Our DFT code, r²SCAN single point, 8 runs (8 atoms): from 5 s (5×5×5 k-mesh) to 10 s (432 k-points) on 4 vCPUs (AMD EPYC), summing to 68 s.", "Our DFT code, r²SCAN DFPT permittivity and Born charges with their ground state (8 atoms, 5×5×5 k-mesh, further k-points of its own for the field's response): 12 s on 4 vCPUs (AMD EPYC).", "The learned potential PET-OMAD, relaxation, and quasi-harmonic phonons in supercells (8-atom unit cell): 3.4 min on 4 vCPUs (AMD EPYC).", "Our DFT code, r²SCAN single point with band energies, 7 runs (8 atoms, 5×5×5 k-mesh, bands at 39 k-points): 7 to 10 s each on 4 vCPUs (AMD EPYC), summing to 58 s.", "The learned potential PET-MAD, relaxation, and quasi-harmonic phonons in supercells (8-atom unit cell): 3.8 min on 4 vCPUs (AMD EPYC).", "Our DFT code, r²SCAN single point with band energies, 3 runs (8 atoms, 5×5×5 k-mesh): from 6 s to 8 s (both of those: bands at 11 k-points) on 4 vCPUs (AMD EPYC), summing to 21 s."]}}